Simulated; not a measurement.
{"formula": "V2Ni2Rh", "space_group": "C2/m", "property": "magnetic ground state among collinear orders", "method": {"name": "r²SCAN", "program": "dft", "known_error": "On metals of V to Ni other than oxides and halides in our tests, it told rightly whether a magnet has a net moment or is an antiferromagnet in 82 of 96, made strong magnets' net moments 14% too large on average, and gave moments to 13 of 22 that have no magnetic order. Its competing phases and elements may have used any of our builds. Put on one zero, their energies agreed within 0.13 meV per atom in nine of ten, but about one magnetic run in fifty ended in another state."}, "notes": ["The moments are spins alone, and a site's is that within a sphere whose radius is about 0.4 of its atom's shortest bond.", "Plain r²SCAN's moments in the antiferromagnetic metals that we tested were about right where the measured ones are large, but 1 to 2 μB too high where those are about 2 μB or less. Plain r²SCAN also gives moments, small or large, to many metals that have no magnetic order."], "caution": "Some of these results are doubtful; see the notes after them.", "structure": {"cell": {"a": 8.125, "b": 3.619, "c": 5.789, "beta": 134.15}, "sites": [["V", "4i", 0.4171, 0, 0.2115], ["Ni", "4i", 0.195, 0, 0.5962], ["Rh", "2a", 0, 0, 0]], "relaxed_in": "r²SCAN", "starting_structure": "a calculated one from the Alexandria database"}, "values": {"magnetic_order": "antiferromagnetic", "kind_of_order_is_decided_in_this_method": true, "net_moment_μB_per_formula_unit": 0.0, "site_moments_μB": {"V": [0.84, -0.84], "Ni": [0.1, -0.1]}, "list_of_orders": [{"order": "the ground state's order (spins opposed in none of the V–V pairs at 2.55 Å, none at 2.75 Å and all at 3.52 Å)", "energy_meV_per_magnetic_atom": -25}, {"order": "spins opposed in none of the V–V pairs at 2.55 Å, half at 2.75 Å and all at 3.52 Å", "energy_meV_per_magnetic_atom": -14.2}, {"order": "spins opposed in none of the V–V pairs at 2.55 Å, half at 2.75 Å and none at 3.52 Å", "energy_meV_per_magnetic_atom": -6.1}, {"order": "spins opposed in none of the V–V pairs at 2.55 Å, all at 2.75 Å and none at 3.52 Å", "energy_meV_per_magnetic_atom": -2.0}, {"order": "parallel spins", "energy_meV_per_magnetic_atom": 0}, {"order": "spins opposed in all of the V–V pairs at 2.55 Å, none at 2.75 Å and all at 3.52 Å", "energy_meV_per_magnetic_atom": 2.6}]}, "ground_state": {"method": "r²SCAN", "program": "dft", "energy_above_hull_meV_per_atom": 86}, "notes_on_the_results": {"notes": ["By their coarse meshes of k-points, the list's energies can be several meV off.", "Spins are parallel out to 2.72 Å, and opposed in all of the V–V pairs at 3.52 Å and in none at 3.62 Å.", "This is the lowest state found from 13 collinear starts. The list's distances and energies, per V, are from rougher runs with fewer k-points, on the structure relaxed from parallel spins. With the two compared states relaxed and with the full k-points, this state lies 28 meV per V below parallel spins. The list leaves out further states, from +12.0 up."]}}